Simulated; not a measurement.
{"formula": "PdAgZnGa", "space_group": "F-43m", "property": "Bader charges", "method": {"name": "r²SCAN, with Bader's analysis of the density", "program": "our DFT code", "known_error": "In our tests on over 100 crystals, our DFT code's and VASP's mean charges of an element differed by 0.01 e in the median, and by about 0.3 e at most, in perchlorates, where our DFT code's match a calculation with all the electrons."}, "notes": ["A Bader charge is not an oxidation state: in a salt it's usually smaller, and in an alloy it also counts how the atoms share the space.", "Our own script averages the atoms' charges, and gives any maximum of the density on a bond between two like atoms of a non-metal or metalloid to those atoms.", "Electrons between the atoms, as in an electride, count as an atom's unless the density has a maximum there."], "values": {"mean_charges_e": {"Pd": -0.62, "Ag": -0.22, "Zn": 0.44, "Ga": 0.41}, "mean_basin_volumes_Å3": {"Pd": 17.9, "Ag": 16.6, "Zn": 12.0, "Ga": 13.4}}, "structure": {"cell": {"a": 6.211}, "sites": [["Pd", "4a", 0, 0, 0], ["Ag", "4b", 0.5, 0.5, 0.5], ["Zn", "4c", 0.25, 0.25, 0.25], ["Ga", "4d", 0.75, 0.75, 0.75]], "relaxed_in": "r²SCAN", "starting_structure": "a calculated one from the Alexandria database"}, "ground_state": {"method": "r²SCAN", "program": "our DFT code", "energy_above_hull_meV_per_atom": 77, "magnetic_order": "none"}, "run_times": {"this_property": ["Our DFT code, r²SCAN single point with Bader charges (4 atoms, 15×15×15 k-mesh): 12 s on 4 vCPUs (AMD EPYC)."]}}